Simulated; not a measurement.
{"formula": "NaCrSi2O6", "space_group": "C2/c", "property": "the elastic constants, and the bulk, shear and Young's moduli", "method": {"name": "small strains, starting from the crystal as relaxed in rVV10", "program": "VASP 6.6.1", "run_in": "rVV10", "as_run": ["VASP strained the relaxed crystal, in rVV10."], "in_general": "The cell is strained slightly along each independent direction, its atoms are relaxed, and the elastic constants are read from the stresses, in the ground state's own method and magnetic order. The moduli are Hill's means for a dense polycrystal at 0 K. They say how a perfect crystal gives at first, and nothing of when it yields or breaks. Our DFT code, VASP or ABINIT gives the forces and stresses, and our own scripts fit the constants to them. Outside our DFT code they also relax the atoms, and they correct VASP's stress for its cutoff."}, "notes": ["VASP strained the relaxed crystal, in rVV10."], "structure": {"cell": {"a": 9.691, "b": 8.769, "c": 5.319, "beta": 107.44}, "sites": [["Na", "4e", 0, 0.2002, 0.25], ["Cr", "4e", 0, 0.5921, 0.25], ["Si", "8f", 0.207, 0.092, 0.7652], ["O", "8f", 0.1142, 0.4191, 0.1379], ["O", "8f", 0.1393, 0.26, 0.6919], ["O", "8f", 0.1453, 0.0112, 0.9913]], "relaxed_in": "rVV10", "starting_structure": "a measured one from the Crystallography Open Database"}, "values": {"bulk_modulus_in_GPa": 121, "shear_modulus_in_GPa": 71, "Young's_modulus_in_GPa": 179}, "notes_on_the_results": {"notes": ["Elastic constants in GPa (atoms relaxed under strains of about 1%, x along a and y in the plane of a and b): C₁₁ = 219, C₁₂ = 88.2, C₁₃ = 57.5, C₂₂ = 202, C₂₃ = 62.5, C₃₃ = 274, C₄₄ = 66.1, C₅₅ = 49.4, C₆₆ = 93.6, C₁₅ = 16.1, C₂₅ = 11.1, C₃₅ = 15.6, C₄₆ = −1.1.", "A polycrystal, by Hill's mean: bulk modulus 121 GPa, shear modulus 71.3 GPa, Young's modulus 179 GPa, Poisson's ratio 0.25."]}, "run_times": {"this_calculation": ["The learned potential PET-OMat, finite-difference Hessian to precondition DFT's relaxation, 9 runs (20 atoms): 11 to 14 s each on 4 vCPUs (AMD EPYC), summing to 1.9 min.", "VASP, rVV10 relaxation in a fixed cell for the elastic constants, 9 runs (20 atoms, 90 k-points, spin-polarised): from 5.0 min (2 steps) to 29 min (4 steps) on 32 vCPUs (AMD EPYC), summing to 92 min.", "Together these used 49 vCPU-hours."]}}